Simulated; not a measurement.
{"material": "amorphous SiO₂/largely crystalline HfO₂ with an oxide layer of 50% Al and 50% Ho, at 10.9×10¹⁴ cations/cm²", "family": "thinner and thicker dipole layers between amorphous silica and largely crystalline hafnia", "design": {"dopant": "Al", "codopant": "Ho", "share": 50, "cations": 12}, "added_cations_1e14_per_cm2": {"Al": 5.44, "Ho": 5.44}, "method": "Learned potentials made this structure. NEP89 quenched the two films, and PET-MAD relaxed them, and then, with every mass set to 25 u, melted the middle of the stack at 5000 K, held it at 3200 K for 4.5 ps, cooled it to 1400 K in 9 ps and then to 100 K, and relaxed it. r²SCAN in our DFT code at 500 eV (PAW, Γ point, dipole correction) then relaxed it for up to 12 steps, towards 0.12 eV/Å. Atoms tagged 0 stayed where the potentials put them, and those tagged 2 moved as one body. The undoped stacks' and crystalline oxides' values were calculated beforehand in our DFT code, with the same PAW files. A threshold shift is the vacuum step of a blank, which is the same stack with a layer of HfO₂, less this stack's. The learned potential is poor for open 4f shells, so it melted Y in place of Ho, and only the DFT relaxation tells the two apart. There Ho is trivalent, with its 4f electrons held in the core, so their levels are left out of the gap. The blank's layer has as many cations as this one. What HSE06 adds to the blank is taken from a blank with eight. No cell was tested for whether bonds still join the silica to the hafnia.", "check_against_measurements": "At this dose the method failed its check. With La, Al and Y, mean shifts from the blank were 0.37 V off, where predicting no shift gives 0.29, though the three came out in the measured order. From the stack with no layer, which wasn't the check's zero, they were 0.20 V off. The measured values were interpolated or scaled from other doses, and the other elements and quantities are unchecked at this one. Measured with Al alone, in other stacks: +40 mV for each 10¹⁴/cm² (Suarez-Segovia et al., IEEE Electron Device Letters), and +0.12 V for 0.56 nm of its oxide (Zheng et al., IEEE Transactions on Electron Devices, 2022). No measured shift was compared for Ho.", "limits": "There is no silicon channel, gate metal or fixed charge, and the layer was put at the interface by hand. The potentials have no explicit long-range electrostatics. PET-MAD's energies favour large dipoles more than r²SCAN's do, so it probably exaggerates differences between layers. The slab's free faces can set its gap. The melt's height is fixed by an assumed volume for each oxide, which the added thickness mostly repeats.", "note": "This is one small glass. Its step scatters from glass to glass by 0.6 to 1.2 V, depending on the layer, so only the mean of many is a prediction. A state's shares are as our DFT code divides it among the atoms, and another division would give other shares.", "caution": "Some of these results are doubtful; see the notes after them.", "zero_of_the_shifts": "The blank only adds HfO₂ to HfO₂, which should shift nothing, yet its vacuum step lies 0.41 ± 0.05 V from that of the stack with no layer, for an unknown cause. So the zero of these shifts is unsure by about that much, and those from the blank were mostly more negative than the measured ones. This layer's mean shift is negative from the blank and positive from the stack with no layer, so the calculation doesn't show which way it moves a threshold.", "threshold_shift_of_all_cells_V": {"mean": -0.282, "standard_error": 0.087, "cells": 128, "mean_from_the_stack_with_no_layer": 0.128}, "r2SCAN": {"vacuum_step_hafnia_less_silica_eV": -2.045, "slab_gap_eV": 3.937, "highest_filled_state_shares": {"O": 0.95, "Si": 0.03, "Hf": 0.0, "Ho": 0.0, "Al": 0.01}, "lowest_empty_state_shares": {"O": 0.45, "Si": 0.0, "Hf": 0.45, "Ho": 0.1, "Al": 0.0}, "threshold_shift_V": -0.501, "largest_force_left_eV_per_angstrom": 0.058, "dopants": {"Al": {"effective_coordination_number": 3.7, "oxygen_bond_angstrom": 1.753, "share_of_its_oxygens_on_Si": 0.61, "share_of_its_oxygens_on_Hf": 0.35}, "Ho": {"effective_coordination_number": 5.45, "oxygen_bond_angstrom": 2.283, "share_of_its_oxygens_on_Si": 0.38, "share_of_its_oxygens_on_Hf": 0.62}}, "Si_O_Si_bridges": 37, "oxygens_on_one_Si": 22, "O_O_bonds": 0}, "structure_from_the_learned_potentials": {"cell_angstrom": [10.5, 10.5, 30.0], "elements": "O O Si O O O O Si Si O O Si O O O Si O O Si Si Si O O Si O O O Si O O Si Si O O O O O Si Si O O O Si Si O O Si O O Si O O O O O O O O O Si O Si Si O O O O Si Si O O Si Hf O O O Hf Hf O O O Hf O Hf O Hf Hf O O Hf Hf O O O O Hf O O O O Hf Hf O Hf Hf O O O O O O O O O Hf Hf Hf Hf O O O O O Hf O O Hf O O O O Hf O O O Hf Hf O O O Hf O O O Ho Ho Al O Al O O Al O O O O Ho Al O Al Al O O O O Ho O O Ho O O O Ho O", "tags": "100010111010110001101101111100110011101101010001000101011110010100001000112212121111212222222122211212122112112211121222122111111112122211221221111111111111111111111111111111", "positions_angstrom": [[8.575, 2.775, 13.182], [0.514, 7.755, 8.115], [7.578, 5.099, 6.153], [5.448, 2.96, 7.508], [9.962, 0.094, 11.31], [6.96, 9.418, 5.936], [0.968, 9.012, 14.209], [6.622, 5.678, 11.505], [2.645, 0.542, 9.56], [1.35, 4.02, 5.569], [3.714, 10.122, 15.922], [0.034, 3.964, 6.553], [1.264, 1.352, 9.74], [4.99, 0.082, 12.924], [3.249, 5.728, 5.799], [6.077, 6.374, 8.407], [7.47, 6.648, 5.58], [9.819, 6.173, 9.728], [10.211, 1.219, 10.171], [3.808, 7.034, 6.563], [8.895, 9.386, 11.561], [5.896, 2.642, 13.094], [5.039, 7.69, 5.734], [5.655, 2.482, 17.449], [9.995, 4.887, 12.267], [7.975, 9.384, 10.22], [7.137, 1.324, 10.781], [4.408, 9.837, 11.609], [6.71, 7.757, 7.84], [0.316, 5.029, 7.745], [6.829, 0.021, 9.874], [3.416, 1.168, 15.971], [4.504, 6.445, 7.937], [2.979, 3.756, 7.64], [6.644, 0.888, 14.891], [3.096, 0.098, 11.051], [7.131, 4.214, 11.136], [4.164, 3.02, 8.464], [10.024, 3.302, 12.41], [9.838, 2.623, 10.914], [4.05, 3.232, 5.316], [2.041, 6.062, 9.39], [5.555, 2.891, 5.901], [0.448, 7.931, 13.139], [9.461, 0.794, 8.747], [3.743, 1.508, 8.873], [9.966, 0.881, 7.218], [5.454, 9.813, 10.389], [0.534, 10.145, 6.905], [2.902, 4.169, 6.049], [2.411, 9.718, 8.644], [5.887, 6.231, 10.044], [6.595, 4.036, 5.389], [10.028, 8.101, 11.728], [0.008, 2.388, 6.941], [3.55, 9.268, 18.749], [4.115, 1.914, 14.661], [4.02, 8.336, 12.05], [1.655, 7.149, 12.434], [0.559, 6.25, 8.756], [9.084, 4.483, 5.988], [5.438, 1.296, 13.883], [1.488, 8.949, 7.559], [4.327, 3.945, 9.746], [8.576, 0.774, 6.408], [6.12, 1.372, 5.726], [6.996, 5.216, 7.689], [7.029, 0.372, 6.662], [3.262, 6.99, 12.542], [2.605, 8.134, 6.673], [6.599, 0.377, 8.287], [6.583, 7.89, 6.216], [8.76, 5.524, 17.362], [2.92, 9.056, 21.149], [6.406, 5.586, 24.675], [1.486, 0.338, 22.869], [8.947, 3.909, 20.498], [2.598, 9.084, 23.151], [5.997, 5.789, 13.02], [9.263, 3.836, 22.671], [6.638, 1.257, 17.872], [0.186, 8.154, 15.915], [8.776, 0.986, 16.261], [8.218, 2.771, 15.279], [3.963, 2.088, 24.64], [10.485, 7.21, 20.57], [0.011, 0.334, 24.257], [4.016, 0.338, 22.675], [9.212, 2.087, 24.631], [2.6, 2.087, 23.16], [7.847, 5.585, 23.148], [9.21, 5.59, 24.627], [6.407, 9.08, 24.676], [1.528, 0.546, 19.479], [1.154, 2.086, 24.684], [5.262, 0.332, 24.26], [4.014, 3.834, 22.676], [0.096, 9.075, 21.1], [7.564, 2.285, 20.915], [6.733, 3.833, 22.869], [1.657, 3.809, 20.376], [5.261, 7.332, 24.254], [2.757, 5.481, 21.06], [5.261, 3.833, 24.261], [7.849, 2.084, 23.153], [8.74, 8.596, 16.013], [5.503, 3.697, 18.614], [1.484, 3.835, 22.87], [3.028, 2.288, 20.951], [5.293, 1.013, 20.186], [9.261, 7.334, 22.664], [6.734, 0.334, 22.866], [8.932, 3.946, 18.505], [7.789, 5.448, 21.007], [7.205, 0.391, 19.711], [0.009, 3.835, 24.259], [3.555, 7.223, 20.312], [2.597, 5.587, 23.154], [1.153, 5.588, 24.678], [9.265, 0.339, 22.669], [3.644, 6.708, 14.079], [4.012, 7.333, 22.67], [6.406, 2.082, 24.68], [3.405, 0.202, 20.19], [0.094, 2.544, 20.79], [7.626, 9.244, 20.89], [10.462, 0.463, 20.745], [6.258, 8.584, 15.358], [1.571, 7.483, 19.351], [3.842, 6.014, 18.66], [1.643, 3.788, 18.475], [0.008, 7.335, 24.251], [7.012, 9.275, 18.341], [1.48, 7.336, 22.859], [3.964, 9.083, 24.626], [7.847, 9.084, 23.146], [7.334, 9.997, 16.364], [5.481, 7.28, 20.3], [6.731, 7.334, 22.858], [1.155, 9.082, 24.676], [7.228, 7.658, 19.589], [9.213, 9.086, 24.621], [3.962, 5.588, 24.631], [7.87, 6.709, 11.752], [4.541, 4.563, 14.411], [5.298, 3.104, 20.844], [1.206, 3.015, 14.957], [0.758, 2.793, 13.29], [3.524, 5.444, 9.965], [0.11, 5.162, 20.683], [3.645, 5.713, 11.663], [7.195, 2.67, 11.873], [10.17, 3.038, 15.863], [9.187, 0.664, 19.257], [9.151, 7.093, 19.142], [6.253, 3.202, 16.135], [4.189, 8.036, 15.696], [9.508, 6.264, 11.364], [8.102, 9.302, 12.94], [1.978, 8.764, 18.117], [5.31, 5.419, 17.89], [6.887, 6.222, 18.034], [0.029, 6.282, 16.796], [1.844, 1.594, 15.931], [0.63, 9.611, 17.317], [7.671, 7.47, 14.003], [9.923, 7.094, 14.096], [4.664, 5.678, 16.274], [2.188, 5.435, 17.113], [2.221, 7.685, 16.691], [4.132, 1.904, 17.269], [2.428, 4.243, 15.256], [0.105, 1.331, 17.433], [8.17, 4.818, 15.639]]}, "structure_after_r2SCAN": {"cell_angstrom": [10.5, 10.5, 30.0], "elements": "O O Si O O O O Si Si O O Si O O O Si O O Si Si Si O O Si O O O Si O O Si Si O O O O O Si Si O O O Si Si O O Si O O Si O O O O O O O O O Si O Si Si O O O O Si Si O O Si Hf O O O Hf Hf O O O Hf O Hf O Hf Hf O O Hf Hf O O O O Hf O O O O Hf Hf O Hf Hf O O O O O O O O O Hf Hf Hf Hf O O O O O Hf O O Hf O O O O Hf O O O Hf Hf O O O Hf O O O Ho Ho Al O Al O O Al O O O O Ho Al O Al Al O O O O Ho O O Ho O O O Ho O", "tags": "100010111010110001101101111100110011101101010001000101011110010100001000112212121111212222222122211212122112112211121222122111111112122211221221111111111111111111111111111111", "positions_angstrom": [[8.485, 2.862, 12.999], [0.514, 7.755, 8.115], [7.578, 5.099, 6.153], [5.448, 2.96, 7.508], [9.863, 0.246, 11.332], [6.96, 9.418, 5.936], [0.885, 9.187, 13.944], [6.6, 5.75, 11.435], [2.613, 0.56, 9.537], [1.35, 4.02, 5.569], [3.607, 10.228, 15.612], [0.034, 3.964, 6.553], [1.247, 1.389, 9.724], [4.946, 0.128, 12.795], [3.249, 5.728, 5.799], [6.077, 6.374, 8.407], [7.47, 6.648, 5.58], [9.798, 6.174, 9.698], [10.187, 1.286, 10.133], [3.808, 7.034, 6.563], [8.838, 9.494, 11.532], [5.764, 2.768, 12.852], [5.039, 7.69, 5.734], [5.517, 2.658, 17.115], [9.956, 4.958, 12.196], [7.919, 9.436, 10.206], [7.06, 1.369, 10.724], [4.358, 9.85, 11.514], [6.71, 7.757, 7.84], [0.316, 5.029, 7.745], [6.776, 0.049, 9.852], [3.292, 1.27, 15.681], [4.504, 6.445, 7.937], [2.979, 3.756, 7.64], [6.538, 1.059, 14.667], [3.017, 0.092, 11.03], [7.146, 4.32, 11.01], [4.164, 3.02, 8.464], [9.945, 3.374, 12.235], [9.761, 2.737, 10.732], [4.05, 3.232, 5.316], [2.049, 6.069, 9.368], [5.555, 2.891, 5.901], [0.425, 8.081, 12.89], [9.461, 0.794, 8.747], [3.743, 1.508, 8.873], [9.966, 0.881, 7.218], [5.387, 9.84, 10.292], [0.534, 10.145, 6.905], [2.902, 4.169, 6.049], [2.411, 9.718, 8.644], [5.816, 6.286, 10.028], [6.595, 4.036, 5.389], [9.974, 8.233, 11.526], [0.008, 2.388, 6.941], [3.432, 9.42, 18.364], [3.983, 2.039, 14.387], [4.055, 8.321, 11.911], [1.612, 7.304, 12.148], [0.559, 6.25, 8.756], [9.084, 4.483, 5.988], [5.328, 1.426, 13.654], [1.488, 8.949, 7.559], [4.348, 3.95, 9.742], [8.576, 0.774, 6.408], [6.12, 1.372, 5.726], [6.996, 5.216, 7.689], [7.029, 0.372, 6.662], [3.184, 7.046, 12.387], [2.605, 8.134, 6.673], [6.599, 0.377, 8.287], [6.583, 7.89, 6.216], [8.625, 5.755, 17.009], [2.746, 9.248, 20.736], [6.189, 5.764, 24.245], [1.27, 0.516, 22.439], [8.756, 4.084, 20.076], [2.381, 9.263, 22.721], [5.948, 5.861, 12.928], [9.047, 4.015, 22.24], [6.565, 1.498, 17.54], [0.098, 8.255, 15.617], [8.696, 1.055, 15.934], [8.095, 2.901, 15.046], [3.746, 2.266, 24.209], [10.326, 7.388, 20.176], [-0.206, 0.513, 23.826], [3.8, 0.517, 22.245], [8.995, 2.266, 24.2], [2.384, 2.266, 22.73], [7.631, 5.764, 22.717], [8.994, 5.769, 24.196], [6.19, 9.259, 24.245], [1.362, 0.7, 19.083], [0.938, 2.264, 24.253], [5.045, 0.51, 23.83], [3.797, 4.013, 22.246], [-0.062, 9.242, 20.757], [7.364, 2.463, 20.51], [6.516, 4.012, 22.438], [1.467, 3.985, 19.96], [5.044, 7.511, 23.823], [2.558, 5.658, 20.645], [5.045, 4.012, 23.831], [7.632, 2.263, 22.723], [8.612, 8.542, 15.811], [5.329, 3.868, 18.282], [1.267, 4.014, 22.44], [2.846, 2.463, 20.531], [5.12, 1.198, 19.796], [9.044, 7.513, 22.234], [6.517, 0.512, 22.436], [8.704, 4.135, 18.093], [7.585, 5.62, 20.577], [7.039, 0.582, 19.336], [-0.208, 4.014, 23.828], [3.392, 7.403, 19.93], [2.381, 5.766, 22.723], [0.936, 5.766, 24.247], [9.048, 0.518, 22.238], [3.462, 6.812, 13.94], [3.795, 7.511, 22.239], [6.189, 2.26, 24.249], [3.247, 0.382, 19.773], [-0.093, 2.715, 20.357], [7.435, 9.417, 20.502], [10.303, 0.621, 20.36], [6.159, 8.669, 15.054], [1.412, 7.678, 18.992], [3.681, 6.2, 18.291], [1.492, 3.963, 18.071], [-0.208, 7.513, 23.82], [6.82, 9.461, 17.967], [1.264, 7.514, 22.428], [3.747, 9.262, 24.195], [7.631, 9.263, 22.715], [7.261, 10.066, 16.013], [5.318, 7.434, 19.929], [6.515, 7.513, 22.428], [0.938, 9.261, 24.245], [7.049, 7.832, 19.206], [8.996, 9.264, 24.191], [3.745, 5.766, 24.201], [7.836, 6.786, 11.684], [4.406, 4.654, 14.127], [5.1, 3.263, 20.447], [1.092, 3.104, 14.7], [0.675, 2.777, 13.053], [3.537, 5.452, 9.917], [-0.085, 5.332, 20.267], [3.58, 5.682, 11.64], [7.12, 2.768, 11.711], [10.043, 3.166, 15.586], [9.022, 0.811, 18.891], [8.981, 7.294, 18.769], [6.086, 3.4, 15.799], [4.116, 8.145, 15.473], [9.478, 6.354, 11.319], [8.091, 9.333, 12.928], [1.848, 8.935, 17.76], [5.16, 5.579, 17.568], [6.714, 6.419, 17.664], [-0.046, 6.386, 16.5], [1.724, 1.696, 15.677], [0.484, 9.754, 16.982], [7.613, 7.432, 13.895], [9.931, 7.179, 13.828], [4.511, 5.78, 15.966], [2.083, 5.578, 16.721], [2.097, 7.838, 16.366], [4.021, 2.004, 16.978], [2.305, 4.338, 14.944], [-0.021, 1.43, 17.107], [8.056, 5.043, 15.286]]}, "notes_on_the_results": {"known_limit": "Where our DFT code holds a lanthanide's 4f shell in the core, it uses pslibrary's PAW files with an added f projector. That projector was set by agreement with VASP, so a repeat in VASP isn't wholly independent. "}, "run_times": ["melt and quench of 2 cells with the learned potential PET-MAD, 64 runs (174 atoms): 2,247 to 5,195 s each on 4 vCPUs (AMD EPYC, Intel Xeon).", "r²SCAN relaxation in our DFT code, 128 runs (174 atoms): 154 to 872 s each on 16 vCPUs (AMD EPYC, Intel Xeon).", "HSE06 single point in our DFT code, 4 runs (174 atoms): 819 to 1,365 s each on 16 vCPUs (AMD EPYC, Intel Xeon)."]}